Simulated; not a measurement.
{"formula": "SrBr2·6H2O", "space_group": "P321", "property": "effective masses", "method": {"name": "r²SCAN+rVV10 without spin–orbit coupling or phonons, as the bare bands' conductivity masses, averaged over each edge's carriers at 300 K", "program": "The DFT code and BoltzTraP2 26.3.1", "known_error": "In our tests against HSE06 with spin–orbit coupling, r²SCAN's mean masses were 8% off for the electrons of 12 semiconductors and 13% off for the holes of nine, which were mostly too light."}, "notes": ["A carrier's mass is the harmonic mean over directions.", "The distance to the next band is the least at one k-point, among the states within 0.1 eV of the edge.", "The remaining notes are on the crystal's structure and ground state.", "The gap in r²SCAN+rVV10 is typically 20 to 30% too narrow, by our tests."], "structure": {"cell": {"a": 8.149, "c": 4.067}, "sites": [["Sr", "1a", 0, 0, 0], ["O", "3e", 0.3135, 0, 0], ["O", "3f", 0.786, 0, 0.5], ["H", "6g", 0.0954, 0.4331, 0.9044], ["H", "6g", 0.1088, 0.767, 0.4789], ["Br", "2d", "1/3", "2/3", 0.5593]], "relaxed_in": "r²SCAN+rVV10", "starting_structure": "a measured one from the Crystallography Open Database"}, "values": {"electron_mass_mₑ": 0.43, "electron_density_of_states_mass_mₑ": 0.42, "effective_density_of_conduction_states_at_300_K_per_cm3": 6.9e+18, "conduction_bottom_at": "Γ", "distance_to_the_next_conduction_band_eV": 2.23, "hole_mass_mₑ": 1.9, "hole_masses_by_direction_mₑ": {"in the ab plane": 37, "along c": 0.65}, "hole_density_of_states_mass_mₑ": 5.3, "effective_density_of_valence_states_at_300_K_per_cm3": 3e+20, "valence_top_at": "Γ", "distance_to_the_next_valence_band_eV": 0.0}, "ground_state": {"method": "r²SCAN+rVV10", "program": "dft", "energy_above_hull_meV_per_atom": 0, "magnetic_order": "none"}, "run_times": {"this_property": ["r²SCAN+rVV10 single point with band energies, 5 runs (21 atoms, 45 k-points): from 7 s (bands at 38 k-points) to 25 s (bands at 320 k-points) on 16 vCPUs (AMD EPYC), summing to 73 s.", "BoltzTraP2, band interpolation and Boltzmann transport (21 atoms, 3 bands, 350 irreducible k-points): 3 s on 4 vCPUs (Intel Xeon).", "Together these used 20 vCPU-minutes."]}}